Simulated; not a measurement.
{"formula": "Ru2TiSn", "space_group": "Fm-3m", "property": "relaxed structure and ground state", "method": {"name": "PBE", "program": "dft", "in_general": "The crystal is relaxed with density functional theory in a plane-wave PAW code, using PBE, a GGA functional, with spin. DFT starts from a learned potential's guess (PET-MAD or PET-OMat) where that lies near the starting structure, and from the starting structure too where the guess goes far. A few collinear magnetic orders are tried wherever a moment survives, and the relaxation keeps the starting symmetry unless such an order lowers it. All this is at 0 K, for perfectly ordered crystals, without zero-point energy, spin–orbit coupling, a Hubbard U or long-range dispersion forces."}, "values": {"volume_Å3_per_atom": 15.59, "density_g_per_cm3": 9.82, "formation_energy_eV_per_atom": -0.553, "band_gap_eV": 0.0, "magnetic_order": "none"}, "structure": {"cell": {"a": 6.294}, "sites": [["Ru", "8c", 0.25, 0.25, 0.25], ["Ti", "4a", 0, 0, 0], ["Sn", "4b", 0.5, 0.5, 0.5]], "relaxed_in": "PBE", "starting_structure": "a calculated one from the Materials Cloud three-dimensional crystals database, as copied in the data set Massive Atomic Diversity", "before_relaxation": {"space_group": "Fm-3m", "cell": {"a": 6.216}, "sites": [["Ru", "8c", 0.25, 0.25, 0.25], ["Ti", "4a", 0, 0, 0], ["Sn", "4b", 0.5, 0.5, 0.5]]}}, "notes_on_the_results": {"notes": ["Relaxed Ru₂TiSn: space group Fm-3m, 4 atoms in the primitive cell, 15.59 Å³ per atom, 9.82 g/cm³", "Neighbours: Ru has 4 Sn at 2.73 Å, 4 Ti at 2.73 Å and 6 Ru at 3.15 Å. Ti has 8 Ru at 2.73 Å and 6 Sn at 3.15 Å. Sn has 8 Ru at 2.73 Å and 6 Ti at 3.15 Å.", "Formation energy: −0.553 eV per atom, from hcp Ru (space group P6_3/mmc), hcp Ti (space group P6_3/mmc) and grey Sn (space group Fd-3m).", "Magnetism: no moments. No lower state came from starting with parallel spins.", "Band gap (PBE): none, as the valence and conduction bands overlap, by at least 0.03 eV. The density of states at the Fermi level, averaged over about 0.1 eV, is 0.04 per eV per atom."]}, "run_times": {"this_calculation": ["PBE single point, 4 runs (4 atoms): from 4 s (8×8×8 k-mesh, light settings) to 6 s (5×5×5 k-mesh, spin-polarised) on 4 vCPUs (Intel Xeon), summing to 19 s.", "PBE relaxation, 2 runs (4 atoms): 6 s (15×15×15 k-mesh, 2 steps) and 7 s (9×9×9 k-mesh, 5 steps) on 4 vCPUs (Intel Xeon).", "PBE single point with band energies, 3 runs (4 atoms, 9×9×9 k-mesh): from 4 s (bands at 11 k-points) to 9 s (bands at 376 k-points) on 4 vCPUs (Intel Xeon), summing to 18 s.", "Together these used 3.3 vCPU-minutes."]}}